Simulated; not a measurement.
{"formula": "SrPdGa4", "space_group": "Pmma", "property": "electric field gradients and quadrupole couplings", "method": {"name": "r²SCAN", "program": "dft", "known_error": "In our tests on 74 crystals, 83 quadrupole couplings of various elements lay typically 10% from the measured ones, and within 25% four times in five, though small ones can be far off."}, "caution": "Some of these results are doubtful; see the notes after them.", "structure": {"cell": {"a": 7.827, "b": 4.101, "c": 7.523}, "sites": [["Sr", "2e", 0.25, 0, 0.3945], ["Pd", "2e", 0.25, 0, 0.8148], ["Ga", "2a", 0, 0, 0], ["Ga", "2f", 0.25, 0.5, 0.0623], ["Ga", "4j", 0.059, 0.5, 0.7168]], "relaxed_in": "r²SCAN", "starting_structure": "a calculated one from the Alexandria database"}, "values": {"sites": null}, "ground_state": {"method": "r²SCAN", "program": "dft", "energy_above_hull_meV_per_atom": 114, "magnetic_order": "none"}, "notes_on_the_results": {"notes": ["The gradients are for atoms at rest. Vzz is the tensor's principal value of largest size, in 10²¹ V/m², and η its asymmetry. C_Q is the size of eQVzz/h, for ⁶⁹Ga, which has spin 3/2 and Q = +171 mb (Stone, IAEA, INDC(NDS)-0833, 2021). A site's number counts its element's sites in the structure's order. None is given as a value, since a gradient at Ga didn't settle.", "At Ga1, Vzz = −11.6 towards a neighbouring Pd and η = 0.29, so ⁶⁹Ga has C_Q = 47.9 MHz and its NQR line at 24.3 MHz.", "The gradient at Ga2 didn't settle, since its Vzz of about −0.51 changes by 0.17 on a coarser mesh of k-points.", "At Ga3, Vzz = +5.36 at 83° to its shortest bond (to Pd) and η = 0.57, so ⁶⁹Ga has C_Q = 22.1 MHz and its NQR line at 11.7 MHz.", "By Löwdin's projections, Ga1's p orbital along the axis of Vzz holds 0.79 electrons, and the two across it 0.61 each on average; Ga3's p orbital along the axis of Vzz holds 0.61 electrons, and the two across it 0.71 each on average. These counts move charge from anions to cations, so they compare only between sites with like neighbours, and to about 0.03 electron. In our tests an imbalance of under 0.2 electron followed the gradient poorly.", "Vzz at other sites: Sr −2.66, Pd +2.29.", "At another element's site that isn't called unsure, a coarser mesh of k-points may change the gradient by up to a quarter, or by 0.04 × 10²¹ V/m² where it is small.", "The remaining notes are on the crystal's structure and ground state.", "Another structure of this formula, one built by analogy with a form of SrPdIn₄, in space group Cmcm, lies 24 meV per atom below the crystal."]}, "run_times": {"this_property": ["r²SCAN single point with electric field gradients (12 atoms, 784 k-points): 40 s on 16 vCPUs (Intel Xeon).", "r²SCAN single point with electric field gradients (12 atoms, 360 k-points): 59 s on 4 vCPUs (Intel Xeon).", "r²SCAN single point (12 atoms, 360 k-points): 97 s on 4 vCPUs (Intel Xeon).", "Together these used 21 vCPU-minutes."]}}